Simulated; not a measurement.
{"material": "amorphous Ti₀.₈Ho₀.₂O₁.₉ on Si", "family": "amorphous insulators on silicon, germanium and other cubic channels", "design": {"channel": "Si", "host": "Ti", "guest": "Ho", "share": 0.2, "nitrogen": 0}, "what": "one cell of amorphous Ti₀.₈Ho₀.₂O₁.₉", "formula": "Ho8Ti32O76", "method": "Quenched from the melt with the learned potential PET-MAD, which also gave the vibrations, and relaxed with its cell in r²SCAN (our DFT code). The gap with vibrations is from one snapshot, so its difference from the gap at rest is noisy. A gap is at Γ. It passes over one filled level for every 20 anions, and up to as many empty ones that are spread over fewer than ten atoms. Our DFT code is version 0.2.0, and VASP is version 6.6.1, in our patched build r10. PET-MAD gives forces in two ways, as the gradient of its energy and by a quicker direct prediction, which needn't agree with it. This cell was quenched with the gradient, and the glasses in the method's own check against measurements with the direct forces. The optical permittivity is from r²SCAN in VASP.", "check_against_measurements": {"summary": "This method failed its check, against internal photoemission from one group on 12 channels and photoemission from seven groups on silicon. Between channels, a change in the insulator's conduction edge over the channel's valence edge was 0.68 eV off (root mean square), where 0.5 was allowed and predicting no change gives 0.70. A change of insulator was 0.69 eV off for electrons, against 0.64, and 0.87 for holes, against 0.92. Without silica, both were about twice as far off as predicting no change. Against internal photoemission, the conduction edges of insulators other than silica lay 0.5 eV too low on silicon, on average, and 0.5 eV too high on germanium. Barriers for holes were 0.7 eV too high on average, and Al₂O₃'s and HfO₂'s on silicon 0.9 to 2.3 eV too high. Nine of the alloy channels weren't compared, SiGe among them. The channel's gap, which the barrier for electrons subtracts, is unchecked, as are the density, the permittivity and the bonds.", "properties": {}}, "known_limit": "Where our DFT code holds a lanthanide's 4f shell in the core, it uses pslibrary's PAW files with an added f projector. That projector was set by agreement with VASP, so a repeat in VASP isn't wholly independent.", "caveats": ["The learned potential treated Ho as Y. DFT has Ho with its 4f shell in the core, so the edges leave out any 4f levels.", "By our own rule, a cell is partly crystallised if its cations' strongest Bragg peak is over half a perfect crystal's. Glassy ones have 0.15 to 0.4 of it, and some lie between.", "The hybrid's gaps of these glasses can miss those of real films by about 2 eV either way. Silica's is 9.9 eV against a measured 8.9 (Afanas'ev and Stesmans, 2000)."], "quench_ps": 14.4, "partly_crystallised": false, "density_g_cm3": 4.552, "optical_permittivity_zz": 4.747, "gap_ev": {"r2scan": 3.435, "hse06": 4.618, "dielectric_dependent_pbe0": 5.008, "dielectric_dependent_pbe0_with_vibrations": 4.832}, "cations": {"Ho": {"anions_around": 7.0, "median_bond_angstrom": 2.301}, "Ti": {"anions_around": 5.375, "median_bond_angstrom": 1.912}}, "largest_force_left_ev_angstrom": 0.026, "structure_from_learned_potential": {"lattice_angstrom": [[11.471, 0.0, 0.0], [0.0, 11.471, 0.0], [0.0, 0.0, 11.471]], "sites_fractional": [["O", 0.1648, 0.5932, 0.0772], ["O", 0.0301, 0.3311, 0.2402], ["O", 0.3851, 0.8638, 0.6821], ["O", 0.6817, 0.4829, 0.777], ["Ti", 0.3938, 0.9383, 0.3011], ["Ti", 0.155, 0.9923, 0.422], ["Ho", 0.0716, 0.7277, 0.6715], ["Ti", 0.408, 0.6356, 0.3414], ["O", 0.4085, 0.0585, 0.197], ["O", 0.7292, 0.6097, 0.9544], ["O", 0.3968, 0.3292, 0.2437], ["Ti", 0.3559, 0.7086, 0.7793], ["O", 0.3465, 0.1649, 0.648], ["O", 0.1401, 0.0454, 0.5848], ["Ho", 0.2171, 0.3113, 0.3025], ["Ti", 0.1581, 0.6799, 0.9295], ["Ho", 0.6819, 0.428, 0.589], ["O", 0.737, 0.936, 0.6774], ["O", 0.6187, 0.1693, 0.761], ["Ti", 0.352, 0.4148, 0.8695], ["O", 0.817, 0.4291, 0.2327], ["Ti", 0.8251, 0.8535, 0.7779], ["O", 0.9809, 0.9006, 0.714], ["Ti", 0.7802, 0.5254, 0.0857], ["O", 0.115, 0.0928, 0.8222], ["O", 0.2488, 0.6877, 0.3749], ["Ti", 0.6118, 0.0877, 0.4243], ["O", 0.9308, 0.5614, 0.0543], ["O", 0.041, 0.5681, 0.2969], ["O", 0.5097, 0.3601, 0.621], ["O", 0.5733, 0.0371, 0.5721], ["O", 0.967, 0.364, 0.4653], ["O", 0.7608, 0.3803, 0.0124], ["Ti", 0.7246, 0.1058, 0.6565], ["O", 0.652, 0.7838, 0.8171], ["O", 0.4958, 0.6512, 0.7398], ["O", 0.1976, 0.1519, 0.4072], ["O", 0.2086, 0.951, 0.2621], ["O", 0.1122, 0.5144, 0.6127], ["Ti", 0.6008, 0.5854, 0.8557], ["Ti", 0.0799, 0.2638, 0.839], ["Ti", 0.0034, 0.2042, 0.1323], ["O", 0.7329, 0.638, 0.1914], ["Ti", 0.9411, 0.4412, 0.33], ["O", 0.0464, 0.7843, 0.2491], ["O", 0.4015, 0.5574, 0.2039], ["O", 0.6875, 0.2285, 0.5597], ["O", 0.4521, 0.7594, 0.484], ["Ti", 0.5263, 0.179, 0.9195], ["O", 0.5762, 0.6406, 0.3422], ["Ti", 0.2791, 0.4992, 0.5758], ["Ti", 0.8238, 0.6558, 0.5435], ["Ti", 0.5624, 0.8706, 0.9224], ["O", 0.9731, 0.3752, 0.7877], ["O", 0.5567, 0.9593, 0.3456], ["O", 0.3219, 0.3956, 0.0294], ["O", 0.7902, 0.9119, 0.2476], ["O", 0.6302, 0.8814, 0.0641], ["Ti", 0.4492, 0.4368, 0.1062], ["Ho", 0.6281, 0.7986, 0.2378], ["O", 0.6367, 0.1984, 0.2715], ["Ti", 0.5336, 0.3054, 0.3237], ["O", 0.0471, 0.6249, 0.8403], ["Ti", 0.6934, 0.2697, 0.1047], ["O", 0.3827, 0.5265, 0.4538], ["O", 0.453, 0.2964, 0.8363], ["O", 0.2249, 0.9604, 0.0321], ["O", 0.7703, 0.0508, 0.4532], ["Ti", 0.1047, 0.909, 0.1365], ["O", 0.6074, 0.4242, 0.1906], ["O", 0.2911, 0.5973, 0.8768], ["O", 0.8116, 0.5433, 0.4172], ["Ti", 0.0967, 0.7161, 0.386], ["Ti", 0.5059, 0.2136, 0.6284], ["O", 0.7823, 0.801, 0.47], ["O", 0.8675, 0.7034, 0.7118], ["Ho", 0.308, 0.9766, 0.8455], ["O", 0.0153, 0.2502, 0.9879], ["O", 0.8434, 0.1871, 0.146], ["O", 0.5324, 0.2821, 0.0485], ["O", 0.0875, 0.25, 0.6565], ["Ti", 0.0243, 0.0535, 0.6981], ["Ho", 0.5885, 0.8075, 0.6192], ["Ti", 0.2931, 0.0926, 0.0983], ["Ho", 0.8717, 0.5308, 0.83], ["Ti", 0.0399, 0.6441, 0.1415], ["Ti", 0.0052, 0.4016, 0.6184], ["O", 0.5101, 0.009, 0.87], ["O", 0.8694, 0.4929, 0.6323], ["O", 0.4178, 0.8052, 0.9095], ["O", 0.3262, 0.9539, 0.4494], ["Ti", 0.3205, 0.8132, 0.5418], ["O", 0.8811, 0.1247, 0.6963], ["O", 0.2356, 0.3517, 0.4988], ["Ti", 0.2178, 0.2031, 0.5669], ["O", 0.1786, 0.1846, 0.1585], ["O", 0.8384, 0.9163, 0.9155], ["O", 0.9999, 0.9732, 0.395], ["O", 0.4991, 0.5086, 0.9523], ["O", 0.6748, 0.6341, 0.5839], ["Ho", 0.7971, 0.0059, 0.0754], ["O", 0.9997, 0.0232, 0.1223], ["O", 0.2099, 0.3361, 0.8521], ["O", 0.1495, 0.8339, 0.5042], ["O", 0.362, 0.1314, 0.9626], ["Ti", 0.8459, 0.9288, 0.3933], ["O", 0.6756, 0.1404, 0.0022], ["O", 0.2693, 0.6747, 0.6315], ["Ti", 0.6827, 0.5251, 0.3125], ["O", 0.9895, 0.6817, 0.5007], ["O", 0.338, 0.459, 0.707], ["O", 0.2025, 0.801, 0.8241], ["O", 0.6108, 0.4166, 0.4114], ["O", 0.427, 0.7985, 0.2451], ["O", 0.4894, 0.2038, 0.4441], ["O", 0.0656, 0.7818, 0.0367]]}, "structure_after_r2scan": {"lattice_angstrom": [[11.525, -0.026, 0.008], [-0.026, 11.193, 0.139], [0.008, 0.139, 11.503]], "sites_fractional": [["O", 0.1711, 0.5867, 0.0756], ["O", 0.0225, 0.3277, 0.2341], ["O", 0.3871, 0.8751, 0.6905], ["O", 0.6794, 0.4828, 0.7849], ["Ti", 0.3947, 0.9451, 0.3049], ["Ti", 0.1527, 0.9925, 0.4155], ["Ho", 0.0736, 0.7237, 0.6696], ["Ti", 0.4128, 0.6326, 0.353], ["O", 0.4146, 0.0604, 0.1919], ["O", 0.7553, 0.6244, 0.9415], ["O", 0.3911, 0.3221, 0.2467], ["Ti", 0.3587, 0.7114, 0.7815], ["O", 0.34, 0.1544, 0.6506], ["O", 0.138, 0.0416, 0.5789], ["Ho", 0.2098, 0.3207, 0.295], ["Ti", 0.1567, 0.6784, 0.9281], ["Ho", 0.6641, 0.4247, 0.6011], ["O", 0.7462, 0.9364, 0.6804], ["O", 0.6163, 0.1737, 0.7586], ["Ti", 0.3316, 0.4136, 0.8614], ["O", 0.8074, 0.4257, 0.2312], ["Ti", 0.8264, 0.8474, 0.7825], ["O", 0.9817, 0.8934, 0.7131], ["Ti", 0.7827, 0.536, 0.0798], ["O", 0.1133, 0.0845, 0.818], ["O", 0.2425, 0.6318, 0.4039], ["Ti", 0.6218, 0.088, 0.4176], ["O", 0.9365, 0.5628, 0.0673], ["O", 0.042, 0.5591, 0.3], ["O", 0.4991, 0.3436, 0.6235], ["O", 0.5854, 0.0319, 0.5728], ["O", 0.9659, 0.3559, 0.4609], ["O", 0.7563, 0.3875, 0.0136], ["Ti", 0.7259, 0.1113, 0.6609], ["O", 0.649, 0.7861, 0.8163], ["O", 0.4961, 0.6493, 0.7454], ["O", 0.1889, 0.1589, 0.4019], ["O", 0.2141, 0.9597, 0.2594], ["O", 0.1023, 0.5229, 0.6005], ["Ti", 0.611, 0.5986, 0.8617], ["Ti", 0.0703, 0.2534, 0.8371], ["Ti", 0.999, 0.1997, 0.1307], ["O", 0.7192, 0.6391, 0.1825], ["Ti", 0.9345, 0.4347, 0.3262], ["O", 0.0729, 0.7776, 0.2511], ["O", 0.401, 0.5534, 0.2199], ["O", 0.6967, 0.2293, 0.5556], ["O", 0.4517, 0.7678, 0.4914], ["Ti", 0.5251, 0.1898, 0.9203], ["O", 0.5783, 0.6436, 0.3469], ["Ti", 0.2799, 0.5085, 0.5614], ["Ti", 0.8214, 0.6491, 0.5423], ["Ti", 0.5576, 0.876, 0.9203], ["O", 0.974, 0.3721, 0.7795], ["O", 0.5598, 0.9582, 0.3455], ["O", 0.329, 0.4112, 0.0253], ["O", 0.7899, 0.9001, 0.2432], ["O", 0.6256, 0.8853, 0.0617], ["Ti", 0.454, 0.4466, 0.1052], ["Ho", 0.621, 0.8003, 0.2351], ["O", 0.6341, 0.1959, 0.2743], ["Ti", 0.529, 0.3074, 0.323], ["O", 0.047, 0.6211, 0.8388], ["Ti", 0.6916, 0.2723, 0.1086], ["O", 0.414, 0.5249, 0.4768], ["O", 0.4574, 0.3181, 0.8456], ["O", 0.227, 0.9651, 0.0313], ["O", 0.7783, 0.0518, 0.4367], ["Ti", 0.1103, 0.9093, 0.1353], ["O", 0.6003, 0.4193, 0.2006], ["O", 0.2906, 0.5931, 0.8749], ["O", 0.8164, 0.5495, 0.4076], ["Ti", 0.1013, 0.7003, 0.3922], ["Ti", 0.4975, 0.1934, 0.6192], ["O", 0.7687, 0.8041, 0.4776], ["O", 0.8671, 0.6967, 0.7085], ["Ho", 0.3051, 0.9833, 0.8465], ["O", 0.0031, 0.2424, 0.9824], ["O", 0.8398, 0.1833, 0.1473], ["O", 0.5311, 0.2879, 0.0531], ["O", 0.0922, 0.2511, 0.6514], ["Ti", 0.0235, 0.0488, 0.6928], ["Ho", 0.5989, 0.8102, 0.6144], ["Ti", 0.2952, 0.0998, 0.0986], ["Ho", 0.8701, 0.5262, 0.8192], ["Ti", 0.0509, 0.6406, 0.1452], ["Ti", 0.0029, 0.4005, 0.6106], ["O", 0.5046, 0.017, 0.8684], ["O", 0.8607, 0.4857, 0.6251], ["O", 0.4151, 0.8076, 0.9136], ["O", 0.3284, 0.9687, 0.4504], ["Ti", 0.3261, 0.8284, 0.5514], ["O", 0.886, 0.1292, 0.6983], ["O", 0.2377, 0.3578, 0.4877], ["Ti", 0.2165, 0.2051, 0.5607], ["O", 0.177, 0.1911, 0.153], ["O", 0.8409, 0.917, 0.9159], ["O", 0.0005, 0.9658, 0.3887], ["O", 0.5287, 0.5433, 0.9859], ["O", 0.6722, 0.6291, 0.5835], ["Ho", 0.7945, 0.0034, 0.0734], ["O", 0.9978, 0.019, 0.1229], ["O", 0.204, 0.3191, 0.8613], ["O", 0.1631, 0.8276, 0.492], ["O", 0.3612, 0.1406, 0.9612], ["Ti", 0.8458, 0.9202, 0.3885], ["O", 0.6726, 0.144, 0.0038], ["O", 0.2718, 0.6829, 0.6378], ["Ti", 0.6829, 0.5226, 0.3135], ["O", 0.9815, 0.698, 0.4973], ["O", 0.3164, 0.454, 0.6997], ["O", 0.2019, 0.8033, 0.8252], ["O", 0.613, 0.4138, 0.4159], ["O", 0.4183, 0.7966, 0.2573], ["O", 0.4913, 0.1953, 0.4456], ["O", 0.0696, 0.781, 0.037]]}, "run_times": ["r²SCAN and HSE06 on the channel's crystal in our DFT code (8 atoms): 26 s on 16 vCPUs (Intel Xeon).", "melt and quench of the insulator on the channel with PET-MAD, 10 runs (220 atoms): 567 to 1,197 s each on 16 vCPUs (AMD EPYC, Intel Xeon).", "r²SCAN relaxation of the stack in our DFT code, 10 runs (220 atoms): 163 to 429 s each on 16 vCPUs (AMD EPYC, Intel Xeon).", "melt, quench and vibrations of the glass with PET-MAD, on its energy's gradient, 6 runs (116 atoms): 4,162 to 4,635 s each on 4 vCPUs (AMD EPYC).", "r²SCAN relaxation of the glass in our DFT code, 6 runs (116 atoms): 230 to 668 s each on 16 vCPUs (AMD EPYC, Intel Xeon).", "levels of the glass in our DFT code, once with HSE06 and twice with dielectric-dependent PBE0, 6 runs (116 atoms): 503 to 1,010 s each on 16 vCPUs (AMD EPYC, Intel Xeon)."]}